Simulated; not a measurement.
{"formula": "Y4Ru3In", "space_group": "P4/mmm", "property": "plasma frequency and Fermi velocity", "method": {"name": "r²SCAN", "program": "The DFT code and BoltzTraP2 26.3.1", "known_error": "In our tests on 28 metals, its plasma frequencies missed the measured ones by 13% in the median and were mostly too high, most of all in the magnets Fe and FeSn, at 1.7 and 2.6 times the measured."}, "notes": ["BoltzTraP2 interpolated the bands from 770 irreducible k-points. The sums over the Fermi surface are at 300 K, without spin–orbit coupling. The plasma frequency is Drude's, unscreened. All electrons are taken to have one mean free path λ, which isn't calculated. Correlations that make electrons heavier are left out."], "structure": {"cell": {"a": 4.88, "c": 7.117}, "sites": [["Y", "4i", 0, 0.5, 0.2329], ["Ru", "1a", 0, 0, 0], ["Ru", "1b", 0, 0, 0.5], ["Ru", "1c", 0.5, 0.5, 0], ["In", "1d", 0.5, 0.5, 0.5]], "relaxed_in": "r²SCAN", "starting_structure": "a calculated one from the Alexandria database"}, "values": {"plasma_frequency_eV": 4.35, "rms_fermi_velocity_1e5_m_per_s": 5.41, "resistivity_times_mean_free_path_1e-16_ohm_m2": 15.0, "lowest_plasma_frequency_eV": 4.19, "highest_plasma_frequency_eV": 4.66, "resistivity_times_mean_free_path_along_best_axis_1e-16_ohm_m2": 13.7, "resistivity_times_mean_free_path_along_worst_axis_1e-16_ohm_m2": 15.7}, "ground_state": {"method": "r²SCAN", "program": "dft", "energy_above_hull_meV_per_atom": 55, "magnetic_order": "none"}, "notes_on_the_results": {"notes": ["The plasma frequency is 4.19 eV in the ab plane and 4.66 along c, with a root mean square of 4.35. On their own k-mesh, these sums have 0.52 states per eV and atom at the Fermi level.", "The resistivity times λ is 15.7 × 10⁻¹⁶ Ω m² in the ab plane and 13.7 along c, with a harmonic mean of 15.0."]}, "run_times": {"this_property": ["r²SCAN single point with band energies, 2 runs (8 atoms, 256 k-points): 14 s (bands at 60 k-points) and 15 s (bands at 126 k-points) on 4 vCPUs (AMD EPYC).", "r²SCAN single point with band energies, 5 runs (8 atoms, 256 k-points): from 10 s to 13 s (both of those: bands at 320 k-points) on 16 vCPUs (AMD EPYC), summing to 56 s.", "BoltzTraP2, band interpolation and Boltzmann transport, 4 runs (8 atoms, 4 bands): from 5 s (60 irreducible k-points) to 8 s (770 irreducible k-points) on 4 vCPUs (AMD EPYC), summing to 24 s.", "Together these used 18 vCPU-minutes."]}}